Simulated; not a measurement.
{"formula": "Ni4IrPt4", "space_group": "I4/mmm", "property": "orbital make-up of the electronic states", "method": {"name": "r²SCAN, with Löwdin's projections of the states", "program": "our DFT code", "known_error": "In our tests on 61 crystals, our DFT code and VASP agreed within 0.05 eV on a centre and 1 point on a share nine times in ten, but another choice of orbitals often changes a share by 10 to 60% of itself, and typically moves a centre by 0.1 eV, or by 0.3 for an early metal's d and 0.7 for a metal's p."}, "notes": ["Our DFT code projects the states on free atoms' orbitals, made orthogonal by Löwdin's method, and our own script averages over energy, so counts and shares are approximate.", "A shell's centre is the mean energy of the middle 80% of its filled states, over all its element's atoms, and its marks are the means around their 10% and 90% points. Its count includes its share of the bonds, so a formally empty shell has one too.", "Energies are from the Fermi level, and states are counted down to −12 eV. A shell may have gaps between its marks, so its centre is a mean and needn't be a level. Weight in a distant band can pull a mark far out, and the centre too.", "Densities of states are of both spins, and are converged to about 5%, except beside narrow peaks and in dips. Those at the Fermi level are averaged over about 0.1 eV, so beside a steep edge they take in its tail.", "The rest of the states lies in shells that aren't named, such as most elements' outer s, or in no orbital, as between the atoms. Most metals' empty p shells aren't projected on, so their neighbours' counts and shares take in part of that weight.", "These states are calculated without spin–orbit coupling, which would split Ir 5d and Pt 5d.", "The remaining notes are on the crystal's structure and ground state.", "The magnetic orders were compared without spin–orbit coupling, which is strong on Ir, and can change which is lowest.", "r²SCAN can give a metal moments that are too large, or that the real one lacks, and can choose the wrong order."], "structure": {"cell": {"a": 8.036, "c": 3.719}, "sites": [["Ni", "8h", 0.3379, 0.3379, 0], ["Ir", "2a", 0, 0, 0], ["Pt", "8i", 0.3243, 0, 0]], "relaxed_in": "r²SCAN", "starting_structure": "a calculated one from the Alexandria database"}, "values": {"filled_shells": {"Ni 3d": {"electrons_per_atom": 8.7, "centre_eV": -2.21, "lower_mark_eV": -4.5, "upper_mark_eV": -0.7}, "Ir 5d": {"electrons_per_atom": 7.9, "centre_eV": -3.6, "lower_mark_eV": -6.1, "upper_mark_eV": -0.6}, "Pt 5d": {"electrons_per_atom": 9.0, "centre_eV": -3.73, "lower_mark_eV": -6.2, "upper_mark_eV": -1.0}}, "states_at_the_fermi_level_per_eV_per_atom": 0.9, "mean_states_per_eV_per_atom_in_ranges_from_the_fermi_level": {"−1.5 to 0 eV": 1.45, "−0.3 to 0 eV": 0.81, "0 to 0.3 eV": 1.09, "0 to 1.5 eV": 0.69}, "shares_at_the_fermi_level_percent": {"Ni 3d": 53, "Pt 5d": 28, "Ir 5d": 11, "the rest": 8}, "states_at_the_fermi_level_per_eV_per_atom_of_its_element": {"Ni 3d": 1.07, "Ir 5d": 0.9, "Pt 5d": 0.57}}, "ground_state": {"method": "r²SCAN", "program": "our DFT code", "energy_above_hull_meV_per_atom": 60, "magnetic_order": "ferromagnetic"}, "notes_on_the_results": {"notes": ["Within 1.5 eV of the Fermi level the density of states, per eV and atom and averaged over about 0.1 eV, is highest (1.94) at −1.30 eV. Within 1.5 eV of the Fermi level it is lowest (0.29) at +1.25 eV."]}, "run_times": {"this_property": ["Our DFT code, r²SCAN single point with density of states (9 atoms, 11×11×11 k-mesh, 19×19×19 k-mesh for the density of states, spin-polarised): 97 s on 16 vCPUs (AMD EPYC)."]}}